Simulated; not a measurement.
{"formula": "GeO2", "space_group": "P4_12_12", "property": "point defect", "of": {"defect": "F on O's site"}, "method": {"name": "DD-RSH-CAM supercell at one k-point, with the atoms held where r²SCAN left them after a search in PBEsol, and corrected for its size", "program": "VASP 6.6.1, with our DFT code for the band gap and the permittivities, and pydefect 0.10.1 for the correction", "known_error": "Seventeen donors' levels were 0.19 eV from measured ones on average, but the six deeper than 0.1 eV were 0.4 off and the worst 1.7."}, "notes": ["Charges from +1 to −1 were calculated, in a supercell of 48 atoms whose images lie 10.0 Å apart. There, at one mean-value k-point, away from Γ, VASP relaxed eleven defect structures with PBEsol, and then, with r²SCAN, the best at each charge that the defect held. A relaxation stops, often at its first step in the second functional, once it is predicted to gain under 4 meV more in the first or 8 meV in the second, and that gain is counted. One that runs out of steps may have up to 50 meV left. The size correction (after Kumagai and Oba) uses a static permittivity of 4.7 to 5.7 by axis.", "Only the nearest neighbours are listed, so longer bonds may be left out.", "In our tests on nine oxides of Zn, Cd or main-group metals, DD-RSH-CAM's gap was always wider than the measured one, by 0.7 eV on average. So this gap may be too wide, and levels may lie nearer one edge or both than is given.", "The remaining notes are on the crystal's structure and ground state.", "The gap in r²SCAN is typically 20 to 30% too narrow, by our tests."], "caution": "Some of these results are doubtful; see the notes after them.", "structure": {"cell": {"a": 4.98, "c": 7.11}, "sites": [["Ge", "4a", 0.1742, 0.1742, 0], ["O", "8b", 0.1671, 0.7742, 0.4573]], "relaxed_in": "r²SCAN", "starting_structure": "a calculated one from the Materials Project"}, "values": {"host_band_gap_eV": 8.18, "stable_charges": [1, -1], "transition_levels": [{"charges": "+1/-1", "above_valence_band_eV": 5.9, "below_conduction_band_eV": 2.29}]}, "ground_state": {"method": "r²SCAN", "program": "our DFT code", "energy_above_hull_meV_per_atom": 72, "magnetic_order": "none"}, "notes_on_the_results": {"notes": ["VASP then ran DD-RSH-CAM on three of the defect's structures and on the perfect cell, with the atoms held. Those are the states that were stable in r²SCAN or might become so, and the hybrid hasn't tested any other charge. The valence-band top is the perfect cell's highest level, moved by r²SCAN's step from its k-point to the true top, and the gap of 8.2 eV is DD-RSH-CAM's by our DFT code. DD-RSH-CAM's share of exact exchange falls from 100% at short range to 36% at long range, which is the inverse of the crystal's electronic permittivity, and is half way between at 0.4 Å.", "As the Fermi level rises through the gap, the defect's charge goes from +1 to −1. (+1/−1) lies 5.90 eV above the valence-band top and 2.29 eV below the conduction-band bottom. It takes more than one electron at once (negative U), and there the charge 0 lies 0.60 eV higher.", "Counting from the valence-band top, the study from r²SCAN's energies, in HSE06's gap of 5.4 eV, has (+1/−1) at 3.86 eV. That puts (+1/−1) 1.59 eV below HSE06's conduction-band bottom.", "At a charge of +1, it has 2 Ge at 1.88 to 1.92 Å, where O had 2 Ge at 1.75 Å. At a charge of −1, it has 1 Ge at 1.84 Å, where O had 2 Ge at 1.75 Å (of which 1 Ge is now 2.88 Å away), and lies 1.4 Å off the site.", "At a charge of −1, DD-RSH-CAM leaves a force of 1.2 eV/Å, net of any in the perfect cell, on an atom, so that state might gain up to some tenths of an eV by relaxing.", "The remaining notes are on the crystal's structure and ground state.", "The crystal lies 72 meV per atom above another structure of this formula, one from the Materials Project in space group P4_2/mnm."]}, "run_times": {"this_property": ["Our DFT code, r²SCAN DFPT permittivity and Born charges with their ground state (12 atoms, 64 k-points, further k-points of its own for the field's response): 9 s on 16 vCPUs (AMD EPYC).", "Our DFT code, RPA@r²SCAN dielectric matrix at one q-point with its ground state (12 atoms, 4 k-points, 736 empty bands, 150 eV screening cutoff): 12 s on 16 vCPUs (AMD EPYC).", "Our DFT code, DD-RSH-CAM single point (12 atoms, 32 k-points): 21 s on 16 vCPUs (AMD EPYC).", "Our DFT code, r²SCAN single point (12 atoms, 64 k-points): 4 s on 4 vCPUs (AMD EPYC 9R45).", "Our DFT code, HSE06 single point (12 atoms, 32 k-points): 11 s on 16 vCPUs (AMD EPYC).", "Our DFT code, r²SCAN single point with band energies (12 atoms, 108 k-points, bands at 4 k-points): 6 s on 4 vCPUs (Intel Xeon 6975P-C).", "Our DFT code, r²SCAN DFPT Γ-point phonons, permittivity and Born charges with their ground state (12 atoms, 64 k-points, further k-points of its own for the field's response): 24 s on 16 vCPUs (AMD EPYC).", "pydefect, finite-size charge corrections, 12 runs: 2 to 3 s each on 4 vCPUs, summing to 26 s.", "Its runs, timed or not, include those on the perfect crystal, and the semilocal search for the defect's structures."]}}